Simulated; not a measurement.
{"formula": "Cr2O3", "space_group": "R-3c", "property": "the electronic and static permittivities, Born charges and optical vibrations at Γ", "method": {"name": "the dielectric response, starting from the crystal as relaxed in BLYP", "program": "our DFT code", "run_in": "BLYP", "as_run": ["Our DFT code calculated the response to a field and the vibrations at Γ by perturbation theory in BLYP, for the relaxed crystal, in its magnetic order."], "by_quantity": ["birefringence: BLYP, of the electrons alone, at long wavelengths; in size", "refractive index: BLYP, of the electrons alone, at long wavelengths"], "in_general": "Perturbation theory gives the electronic permittivity and, except in most magnets, the Born charges. Where it can't take the ground state's functional, another stands in. Harmonic vibrations give the ions' part. Against measurements, r²SCAN's electronic permittivity was typically 5% off (HSE06's 2%), at worst 31% high or 66% low, and the top frequency 3%. Across 120 crystals, r²SCAN's static permittivity was typically 4% off below 20, and 21% above. Our DFT code gives the electrons' response and force constants. A repeat uses VASP. Our own scripts take slopes where runs give only forces or Berry phases, impose symmetry and sum rules, find the modes, and apply Gonze and Lee's formulas."}, "notes": ["Our DFT code calculated the response to a field and the vibrations at Γ by perturbation theory in BLYP, for the relaxed crystal, in its magnetic order."], "structure": {"cell": {"a": 5.002, "c": 13.911}, "sites": [["Cr", "12c", 0, 0, 0.1538], ["O", "18e", 0.3099, 0, 0.25]], "relaxed_in": "BLYP", "starting_structure": "a measured one from the Crystallography Open Database"}, "values": {"electronic_permittivity": 9.43, "static_permittivity": 15.5, "refractive_index": 3.07, "birefringence": 0.102, "lowest_optical_vibration_at_Γ_in_cm⁻¹": 235, "highest_vibration_at_Γ_without_the_longitudinal_shift_in_cm⁻¹": 599, "highest_vibration_at_Γ_with_the_longitudinal_shift_in_cm⁻¹": 624}, "notes_on_the_results": {"notes": ["Electronic permittivity ε∞, with the ions held: 9.22 in the plane of a and b and 9.85 along c, with a mean of 9.43. Well below the gap and above the vibrations, the mean gives a refractive index of 3.070, and the birefringence is 0.102, with the higher index for a field along c.", "Born charges in e, as means over directions: Cr +3.13, O −2.08 (principal values −2.91, −2.42 and −0.93).", "Static permittivity, with the ions free and the cell held: 14.5 in the plane of a and b and 17.5 along c, with a mean of 15.5. Of the 6.08 that the ions add to the mean, 2.85 comes from the vibration at 466 cm⁻¹ (kinetic energy 78% O and 22% Cr), 1.64 from that at 468 cm⁻¹ (88% O and 12% Cr) and 0.90 from that at 375 cm⁻¹ (80% O and 20% Cr). The polar vibrations' mean frequency, weighted by what each adds and taken over inverse squares, is 455 cm⁻¹.", "Optical vibrations at Γ, without the longitudinal shift, run from 235 to 599 cm⁻¹, and number 27. The lowest one's kinetic energy is 98% Cr, and the highest one's 100% O. With the field that a long polar wave brings, the highest frequency in any direction is 624 cm⁻¹, and that vibration's kinetic energy is 74% O and 26% Cr."]}, "run_times": {"this_calculation": ["Our DFT code, BLYP DFPT Γ-point phonons, permittivity and Born charges with their ground state (10 atoms, 196 k-points, 256-point k-mesh for the field's response in a reduced basis, spin-polarised): 2.6 min on 16 vCPUs (Intel Xeon)."]}}